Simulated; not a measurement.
{"formula": "Pb2PuI6", "space_group": "C2/m", "property": "magnetic ground state among collinear orders", "method": {"name": "r²SCAN+rVV10", "program": "dft", "known_error": "On compounds of Ce, Yb and the actinides in our tests, it told rightly whether a magnet has a net moment or is an antiferromagnet in 29 of 41, and gave moments to 30 of 43 that have no magnetic order."}, "notes": ["The moments are spins alone, and a site's is that within a sphere whose radius is about 0.4 of its atom's shortest bond.", "The values with spin–orbit coupling rest on a further run, with no atom moved and the spins started along c. All the others leave it out. A small change in an actinide's spin doesn't show that the coupling matters little.", "The polarisation is averaged over about 0.1 eV.", "A partly filled 5f shell has several states in r²SCAN, and a calculation can end in one that is up to 0.1 eV per atom above the lowest, with another gap and another ranking of the magnetic orders. In our tests, r²SCAN's volumes for metals with moments on plutonium ran from 6% too small to 10% too large.", "The moments on plutonium are the spins alone, without the orbital moment, which opposes the spin and is usually as large or larger. The real moments on plutonium, and their order, may be quite different, and in many such metals they vanish. With five 5f electrons plutonium's real moment is about 1 μB at most, and with six it is zero, so a larger spin here doesn't mean a larger real moment.", "Without a U, r²SCAN+rVV10 can turn an insulating oxide or halide with moments into a metal.", "r²SCAN+rVV10 can give a metal moments that are too large, or that the real one lacks, and can choose the wrong order."], "caution": "Some of these results are doubtful; see the notes after them.", "structure": {"cell": {"a": 16.104, "b": 4.576, "c": 10.582, "beta": 101.54}, "sites": [["Pb", "4i", 0.3331, 0, 0.6669], ["Pu", "2a", 0, 0, 0], ["I", "4i", 0.0223, 0, 0.3087], ["I", "4i", 0.3113, 0, 0.356], ["I", "4i", 0.358, 0, 0.9784]], "relaxed_in": "r²SCAN+rVV10", "starting_structure": "a calculated one from the Alexandria database"}, "values": {"magnetic_order": "ferromagnetic", "kind_of_order_is_decided_in_this_method": false, "net_moment_μB_per_formula_unit": 6.0, "magnetisation_T": 0.18, "site_moments_μB": {"Pu": 5.57}, "spin_polarisation_at_fermi_level_percent": 59, "with_spin_orbit": {"sizes_of_spin_moments_μB": {"Pu": 5.3}, "net_spin_moment_μB_per_formula_unit": 5.61}, "without_it_on_the_same_k_points": {"sizes_of_spin_moments_μB": {"Pu": 5.57}, "net_spin_moment_μB_per_formula_unit": 6.0}, "list_of_orders": [{"order": "spins opposed in none of the Pu–Pu pairs at 4.58 Å, half at 8.37 Å and all at 10.58 Å", "energy_meV_per_magnetic_atom": -26}, {"order": "spins opposed in half of the Pu–Pu pairs at 4.58 Å, 1/4 at 8.37 Å and none at 10.58 Å", "energy_meV_per_magnetic_atom": -11.4}, {"order": "spins opposed in none of the Pu–Pu pairs at 4.58 Å, all at 8.37 Å and half at 10.58 Å", "energy_meV_per_magnetic_atom": -1.1}, {"order": "spins opposed in none of the Pu–Pu pairs at 4.58 Å, none at 8.37 Å and all at 10.58 Å", "energy_meV_per_magnetic_atom": -0.1}, {"order": "parallel spins", "energy_meV_per_magnetic_atom": 0}, {"order": "spins opposed in all of the Pu–Pu pairs at 4.58 Å, half at 8.37 Å and all at 10.58 Å", "energy_meV_per_magnetic_atom": 29}]}, "ground_state": {"method": "r²SCAN+rVV10", "program": "dft", "energy_above_hull_meV_per_atom": 55}, "notes_on_the_results": {"notes": ["By their coarse meshes of k-points, the list's energies can be several meV off.", "The magnetic order is undecided, since the lowest states are too close to rank with confidence. One of them has opposed spins and no net moment, and the values are for another.", "This is the lowest state found from nine collinear starts. The list's distances and energies, per Pu, are from rougher runs with fewer k-points, on the structure relaxed from parallel spins. With the full k-points, and relaxed only where that promised a gain, the best other state (spins opposed in none of the pairs at 4.58 Å, none at 8.37 Å and all at 10.58 Å) lies within 0.1 meV per Pu of it. The list leaves out further states, from −0.1 up.", "The rougher runs and the final ones disagree by far more than their k-points explain, so they probably reached different fillings of the orbitals. So the differences from parallel spins in the list aren't couplings of the spins, and the order is in doubt.", "It isn't a half-metal: the majority spin has a gap of 0.13 eV, but the bands that touch have opposite spins. DFT can miss strong correlation in the 5f bands of plutonium, so the real states at the Fermi level may be quite different.", "Spin–orbit coupling takes the ground state's density of states at the Fermi level from 0.09 to 0.57 per eV per atom. So large a change may come from a sharp peak, and is then unreliable."]}}